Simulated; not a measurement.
{"formula": "Ba5Sr2In5", "space_group": "R-3m", "property": "plasma frequency and Fermi velocity", "method": {"name": "r²SCAN", "program": "The DFT code and BoltzTraP2 26.3.1", "known_error": "In our tests on 28 metals, its plasma frequencies missed the measured ones by 13% in the median and were mostly too high, most of all in the magnets Fe and FeSn, at 1.7 and 2.6 times the measured."}, "notes": ["BoltzTraP2 interpolated the bands from 910 irreducible k-points. The sums over the Fermi surface are at 300 K, without spin–orbit coupling. The plasma frequency is Drude's, unscreened. All electrons are taken to have one mean free path λ, which isn't calculated. Correlations that make electrons heavier are left out."], "values": {"plasma_frequency_eV": 1.64, "rms_fermi_velocity_1e5_m_per_s": 2.45, "resistivity_times_mean_free_path_1e-16_ohm_m2": 49.1, "lowest_plasma_frequency_eV": 1.57, "highest_plasma_frequency_eV": 1.67, "resistivity_times_mean_free_path_along_best_axis_1e-16_ohm_m2": 47.6, "resistivity_times_mean_free_path_along_worst_axis_1e-16_ohm_m2": 52.5}, "structure": {"cell": {"a": 5.971, "c": 47.582}, "sites": [["Ba", "3a", 0, 0, 0], ["Ba", "6c", 0, 0, 0.1877], ["Ba", "6c", 0, 0, 0.2792], ["Sr", "6c", 0, 0, 0.4294], ["In", "3b", 0, 0, 0.5], ["In", "6c", 0, 0, 0.1055], ["In", "6c", 0, 0, 0.3539]], "relaxed_in": "r²SCAN", "starting_structure": "a calculated one from the Alexandria database"}, "ground_state": {"method": "r²SCAN", "program": "dft", "energy_above_hull_meV_per_atom": 74, "magnetic_order": "none"}, "notes_on_the_results": {"notes": ["The plasma frequency is 1.67 eV in the ab plane and 1.57 along c, with a root mean square of 1.64. On their own k-mesh, these sums have 0.70 states per eV and atom at the Fermi level.", "The resistivity times λ is 47.6 × 10⁻¹⁶ Ω m² in the ab plane and 52.5 along c, with a harmonic mean of 49.1."]}, "run_times": {"this_property": ["r²SCAN single point with band energies (12 atoms, 98 k-points, bands at 21 k-points): 21 s on 4 vCPUs (AMD EPYC).", "r²SCAN single point with band energies, 8 runs (12 atoms, 98 k-points): from 13 s (bands at 66 k-points) to 80 s (bands at 910 k-points) on 16 vCPUs (AMD EPYC), summing to 5.0 min.", "BoltzTraP2, band interpolation and Boltzmann transport, 5 runs (12 atoms): from 3 s (7 bands, 21 irreducible k-points) to 11 s (8 bands, 910 irreducible k-points) on 4 vCPUs (AMD EPYC), summing to 24 s.", "Together these used 83 vCPU-minutes."]}}